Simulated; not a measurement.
{"formula": "Nb2Se3", "space_group": "P3m1", "property": "relaxed structure and formation energy", "method": {"name": "r²SCAN+rVV10", "program": "dft", "known_error": "On layered crystals in our tests, it missed measured formation enthalpies by 0.08 eV per atom and volumes by 1.9% on average. Its competing phases and elements may have used any of our builds. Put on one zero, their energies agreed within 0.13 meV per atom in nine of ten, but about one magnetic run in fifty ended in another state."}, "notes": ["A learned potential took the relaxation's first steps, and DFT finished it. No distortion of lower symmetry was looked for, except any that an order of spins or orbitals brings, so the crystal may be unstable against one.", "The hull is built from a list of measured and predicted phases of these elements, in the same method. Most of those were relaxed by a learned potential and then loosely by DFT, which in a few left the potential's cell as it was.", "In our tests the cohesive energies of 22 transition metals missed by 0.4 eV per atom on average, and a compound carries its elements' errors in proportion.", "The states at the Fermi level are averaged over about 0.1 eV.", "A label such as Nb1 counts that element's sites, in the structure's order.", "The formation energy is relative to bcc Nb and trigonal Se."], "caution": "Some of these results are doubtful; see the notes after them.", "values": {"formation_energy_eV_per_atom": -0.952, "energy_above_hull_meV_per_atom": 94, "cohesive_energy_eV_per_atom": 5.28, "band_gap_eV": 0.0, "states_at_fermi_level_per_eV_per_atom": 0.46, "unenhanced_sommerfeld_coefficient_mJ_per_K2_per_mol_of_atoms": 1.08, "density_g_per_cm3": 6.91, "volume_Å3_per_atom": 20.31, "magnetic_order": "ferromagnetic", "kind_of_order_is_decided_in_this_method": false, "net_moment_μB_per_formula_unit": 0.16, "dimensions_of_bonding": 2, "is_polar": true, "nearest_neighbours_Å": {"Nb–Se": 2.59}, "neighbours": {"Nb1": "6 Se (3 at 2.60 and 3 at 2.61 Å) and 7 Nb (6 at 3.44 and 1 at 3.48 Å) [NbSe₆ trigonal prism]", "Nb2": "6 Se (3 at 2.59 and 3 at 2.67 Å) and 7 Nb (6 at 3.44 and 1 at 3.48 Å) [NbSe₆ octahedron, angles 80 to 98°]", "Se1": "6 Nb (3 at 2.61 and 3 at 2.67 Å)", "Se2": "3 Nb at 2.60 Å", "Se3": "3 Nb at 2.59 Å"}, "lowest_mixture_of_other_formulas": [{"formula": "Nb5Se8", "space_group": "P6_3/mmc", "share_of_atoms": 0.65, "formation_energy_eV_per_atom": -1.054, "structure_is_by_analogy": true}, {"formula": "Nb3Se4", "space_group": "P6_3/m", "share_of_atoms": 0.35, "formation_energy_eV_per_atom": -1.03, "structure_is_from": "the Materials Project"}], "energy_above_that_mixture_meV_per_atom": 94}, "measured": ["Measured on Nb2Se3 (P21/m): Sommerfeld coefficient 1.99 mJ/(K² mol of atoms) (by relaxation calorimetry, on a flux-grown single crystal).", "Measured on Nb2Se3 (P21/m): band gap 0 eV (a metal, no gap).", "Measured on Nb2Se3 (Mo2S3 type, P21/m): density 7.012 g/cm³ (X-ray density, X-ray diffraction).", "Measured on Nb2Se3 (P21/m): volume 20.02 Å³/atom (diffraction)."], "structure": {"cell": {"a": 3.438, "c": 9.92}, "sites": [["Nb", "1a", 0, 0, 0], ["Nb", "1a", 0, 0, 0.3508], ["Se", "1b", "1/3", "2/3", 0.1703], ["Se", "1b", "1/3", "2/3", 0.8311], ["Se", "1c", "2/3", "1/3", 0.5179]], "relaxed_in": "r²SCAN+rVV10", "before_relaxation": {"source": "a calculated one from the Materials Project", "space_group": "P3m1", "cell": {"a": 3.461, "c": 13.662}, "sites": [["Nb", "1a", 0, 0, 0], ["Nb", "1a", 0, 0, 0.2556], ["Se", "1b", "1/3", "2/3", 0.1241], ["Se", "1b", "1/3", "2/3", 0.8769], ["Se", "1c", "2/3", "1/3", 0.3773]]}}, "notes_on_the_results": {"notes": ["The crystal's relaxation moved far from the starting structure.", "Through its 6 Se, each Nb shares a face with 1 Nb, edges with 6 Nb, and corners with 6 Nb (Nb–Se–Nb 136°).", "The strongest bonds, judged by their lengths, form layers, and the shortest contact between those is Se–Se at 3.69 Å.", "Another structure of this formula, a measured one (COD 2107255) in space group P2_1/m, lies 65 meV per atom below the crystal. That structure has a formation energy of −1.016 eV per atom and 20.3 Å³ per atom, and is listed with 10 atoms in its primitive cell. On its own mesh of k-points, that structure's gap is zero in r²SCAN+rVV10.", "The magnetic order is undecided, since the lowest states are too close to rank with confidence. DFT often gives a metal weak moments that the real one lacks, so this one's may not be real."]}, "run_times": {"relaxation_and_ground_state": ["The learned potential PET-MAD, first guess at the structure, which DFT may not use (5 atoms): 12 s on 4 vCPUs (AMD EPYC).", "r²SCAN+rVV10 single point, 8 runs: from 7 s (5 atoms, 400 k-points, light settings) to 22 s (10 atoms, 200 k-points, spin-polarised, light settings) on 4 vCPUs (AMD EPYC), summing to 90 s.", "r²SCAN+rVV10 single point, 4 runs (10 atoms, spin-polarised, light settings): from 12 s (128 k-points) to 21 s (200 k-points) on 16 vCPUs (AMD EPYC), summing to 66 s.", "r²SCAN+rVV10 relaxation, 4 runs (5 atoms): from 12 s (484 k-points, spin-polarised, 5 steps) to 21 s (288 k-points, spin-polarised, 14 steps) on 16 vCPUs (AMD EPYC), summing to 65 s.", "r²SCAN+rVV10 single point with band energies (5 atoms, 980 k-points, bands at 267 k-points, spin-polarised): 13 s on 16 vCPUs (AMD EPYC).", "Together these used 45 vCPU-minutes."]}}